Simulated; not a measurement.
{"formula": "GaP", "space_group": "F-43m", "property": "the optical frequencies, with the atoms that move in each", "method": {"name": "lattice dynamics at Γ, starting from the crystal as relaxed in r²SCAN-L", "program": "VASP 6.6.1", "run_in": "r²SCAN-L", "as_run": ["VASP calculated the vibrations at Γ from displacements in r²SCAN-L, for the relaxed crystal."], "in_general": "The harmonic frequencies at the zone centre of the primitive cell are calculated in the ground state's own method and magnetic order, for a metal or an insulator. They leave out the longitudinal shift, anharmonicity and the rest of the zone, so they can't show that a crystal is stable. Against 15 or more crystals' measurements, r²SCAN's and HSE06's highest frequency was typically 2 or 3% off, more if soft. Our DFT code gives the force constants, or VASP the forces on displaced atoms, from which our own scripts take them. The scripts impose the crystal's symmetry and the acoustic sum rule, and find the modes."}, "notes": ["VASP calculated the vibrations at Γ from displacements in r²SCAN-L, for the relaxed crystal."], "structure": {"cell": {"a": 5.458}, "sites": [["Ga", "4a", 0, 0, 0], ["P", "4c", 0.25, 0.25, 0.25]], "relaxed_in": "r²SCAN-L", "starting_structure": "a measured one from the Crystallography Open Database"}, "values": {"lowest_optical_vibration_at_Γ_in_cm⁻¹": 354, "highest_vibration_at_Γ_without_the_longitudinal_shift_in_cm⁻¹": 354}, "notes_on_the_results": {"notes": ["Optical vibrations at Γ in cm⁻¹: 354 (×3). Its kinetic energy is 69% P and 31% Ga. In a polar crystal these are the transverse frequencies.", "Each element's frequency in cm⁻¹, if one of its atoms moved in every primitive cell, all in step, with the other atoms held, as a root mean square over sites and directions: Ga 196 and P 294. That leaves out the forces between an atom and its own copies, the nearest 3.9 Å away, so an atom that moved alone could be far faster. The root mean square of all the frequencies at Γ, with the three acoustic ones as zero, is 250 cm⁻¹."]}, "run_times": {"this_calculation": ["VASP, r²SCAN-L forces in one displaced cell for Γ phonons, 4 runs (2 atoms, 7×7×7 k-mesh): 34 to 51 s each on 16 vCPUs (AMD EPYC), summing to 2.7 min."]}}